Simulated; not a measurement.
{"formula": "Hf2Zr3Rh", "space_group": "Cmmm", "property": "orbital make-up of the electronic states", "method": {"name": "r²SCAN, with Löwdin's projections of the states", "program": "our DFT code", "known_error": "In our tests on 61 crystals, our DFT code and VASP agreed within 0.05 eV on a centre and 1 point on a share nine times in ten, but another choice of orbitals often changes a share by 10 to 60% of itself, and typically moves a centre by 0.1 eV, or by 0.3 for an early metal's d and 0.7 for a metal's p."}, "notes": ["Our DFT code projects the states on free atoms' orbitals, made orthogonal by Löwdin's method, and our own script averages over energy, so counts and shares are approximate.", "A shell's centre is the mean energy of the middle 80% of its filled states, over all its element's atoms, and its marks are the means around their 10% and 90% points. Its count includes its share of the bonds, so a formally empty shell has one too.", "Energies are from the Fermi level, and states are counted down to −12 eV, or −17 for Hf 5d and Zr 4d. A shell may have gaps between its marks, so its centre is a mean and needn't be a level. Weight in a distant band can pull a mark far out, and the centre too.", "Densities of states are of both spins, and are converged to about 5%, except beside narrow peaks and in dips. Those at the Fermi level are averaged over about 0.1 eV, so beside a steep edge they take in its tail.", "The rest of the states lies in shells that aren't named, such as most elements' outer s, or in no orbital, as between the atoms. Most metals' empty p shells aren't projected on, so their neighbours' counts and shares take in part of that weight.", "These states are calculated without spin–orbit coupling, which would split Hf 5d."], "structure": {"cell": {"a": 4.974, "b": 15.094, "c": 3.354}, "sites": [["Hf", "4i", 0, 0.3589, 0], ["Zr", "2a", 0, 0, 0], ["Zr", "4j", 0, 0.1797, 0.5], ["Rh", "2c", 0.5, 0, 0.5]], "relaxed_in": "r²SCAN", "starting_structure": "a calculated one from the Alexandria database"}, "values": {"filled_shells": {"Hf 5d": {"electrons_per_atom": 3.0, "centre_eV": -1.94, "lower_mark_eV": -3.9, "upper_mark_eV": -0.4}, "Zr 4d": {"electrons_per_atom": 3.1, "centre_eV": -1.64, "lower_mark_eV": -3.6, "upper_mark_eV": -0.3}, "Rh 4d": {"electrons_per_atom": 8.3, "centre_eV": -3.3, "lower_mark_eV": -4.2, "upper_mark_eV": -1.8}}, "states_at_the_fermi_level_per_eV_per_atom": 1.01, "mean_states_per_eV_per_atom_in_ranges_from_the_fermi_level": {"−1.5 to 0 eV": 0.97, "−0.3 to 0 eV": 1.02, "0 to 0.3 eV": 1.0, "0 to 1.5 eV": 1.18}, "shares_at_the_fermi_level_percent": {"Zr 4d": 53, "Hf 5d": 28, "Rh 4d": 6, "the rest": 13}, "states_at_the_fermi_level_per_eV_per_atom_of_its_element": {"Hf 5d": 0.85, "Zr 4d": 1.07, "Rh 4d": 0.36}}, "ground_state": {"method": "r²SCAN", "program": "our DFT code", "energy_above_hull_meV_per_atom": 68, "magnetic_order": "none"}, "notes_on_the_results": {"notes": ["Within 1.5 eV of the Fermi level the density of states, per eV and atom and averaged over about 0.1 eV, is highest (1.77) at +0.70 eV. It stays above half of that from −0.38 to +1.28 eV. Within 1.5 eV of the Fermi level it is lowest (0.79) at −0.70 eV."]}, "run_times": {"this_property": ["Our DFT code, r²SCAN single point with density of states (6 atoms, 704 k-points, 3,920-point k-mesh for the density of states): 29 s on 16 vCPUs (AMD EPYC)."]}}